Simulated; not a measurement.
{"formula": "Dy2O3", "space_group": "C2/m", "property": "lattice thermal conductivity", "of": {"temperature_K": 300}, "method": {"name": "the phonons' Boltzmann equation with three-phonon, four-phonon and isotope scattering, and wave-like tunnelling between branches, on forces from r²SCAN", "program": "Our DFT code, phono3py 4.13 and FourPhonon 1.3, with our own scripts for the force constants", "known_error": "In our test of r²SCAN near 300 K on 7 crystals with such strongly damped phonons, it was typically a factor of 1.4 from the measured value, and mostly too low."}, "notes": ["The conductivity is a mean over directions, for the perfect lattice as it is at 0 K, whether or not that survives to this temperature.", "The force constants were fitted to the forces in 92 randomly displaced supercells, with Born charges found by perturbation theory in our DFT code with r²SCAN.", "The strongest bonds set the cubic forces' share, which says little of a loosely held atom.", "The carriers' medians are weighted by the heat that each mode carries, and that of the free path needn't be the product of the other two. These medians follow whichever modes still carry the heat, so more scattering can raise them.", "Branches are counted from the lowest at each wavevector.", "The phonons' mesh has 450 wavevectors, and a listed mode's share of the heat is that of all its equivalent wavevectors together. The modes nearest Γ also stand for the longer waves that the mesh misses, so their shares, and those of the lowest frequencies, depend on the mesh.", "Tunnelling between branches is in the conductivity, and is left out of the shares of the heat and of the medians.", "The grains' walls are taken to scatter every phonon. The values by axis within one grain have the bulk crystal's tunnelling.", "The 4f levels of Dy, which scatter phonons and hold heat in a real crystal, are left out.", "An element's sites are numbered in the order in which the structure lists them.", "Wavevectors q are in the reciprocal axes of the conventional cell.", "Our tests of these vibrations against measurement had no crystal with a partly filled 4f shell in the core.", "The remaining notes are on the crystal's structure and ground state.", "Dy is calculated as trivalent, with its 4f electrons held in the core, so their moment and levels are left out. Its PAW file is pslibrary's, regenerated with an added f projector that was set by agreement with VASP.", "The gap in r²SCAN is usually too narrow, but the 4f levels that are left out, above all Pr's and Tb's, can really lie inside a wide gap, and make the real one narrower still."], "caution": "Some of these results are doubtful; see the notes after them.", "structure": {"cell": {"a": 13.91, "b": 3.486, "c": 8.596, "beta": 100.07}, "sites": [["Dy", "4i", 0.135, 0, 0.487], ["Dy", "4i", 0.1907, 0, 0.1373], ["Dy", "4i", 0.4669, 0, 0.1869], ["O", "2a", 0, 0, 0], ["O", "4i", 0.0287, 0, 0.6564], ["O", "4i", 0.2941, 0, 0.3764], ["O", "4i", 0.3251, 0, 0.0299], ["O", "4i", 0.3721, 0, 0.7175]], "relaxed_in": "r²SCAN", "starting_structure": "a calculated one from the Open Quantum Materials Database"}, "values": {"conductivity_W_per_m_K": 3.8, "conductivity_by_axis_W_per_m_K": {"a": 3.6, "b": 4.2, "c": 3.4}, "isotopically_pure_conductivity_W_per_m_K": 3.8, "conductivity_in_100_nm_grains_W_per_m_K": 2.7, "conductivity_by_axis_within_one_100_nm_grain_W_per_m_K": {"a": 2.5, "b": 3.4, "c": 2.4}, "frequency_below_which_heat_is_carried_in_100_nm_grains_cm-1": {"50%": 80, "90%": 211}, "percent_of_heat_by_the_lowest_three_branches_in_100_nm_grains": 47, "lattice_thermal_diffusivity_mm2_per_s": 1.5, "isochoric_heat_capacity_MJ_per_m3_K": 2.48, "heat_carriers": {"median_free_path_nm": 25, "median_speed_km_per_s": 2.7, "median_lifetime_ps": 8.4, "percent_of_heat_capacity_that_carries_half_the_heat": 0.64}, "frequency_below_which_heat_is_carried_cm-1": {"50%": 52, "90%": 179}, "percent_of_heat_by_frequency_cm-1": {"0 to 50": 45, "50 to 100": 27, "100 to 150": 13, "150 to 200": 7, "200 to 250": 2, "250 to 300": 1, "300 to 350": 1, "over 350": 4}, "percent_of_heat_by_branch": {"1": 13, "2": 27, "3": 21, "4": 4, "5": 3, "6": 3, "7 to 45": 30}, "modes_that_carry_the_most_heat": [{"branch": 2, "at": "q = (1/3, 0, 0)", "equivalent_wavevectors": 2, "frequency_cm-1": 27, "speed_km_per_s": 3.1, "lifetime_ps": 110, "percent_of_heat": 6.1}, {"branch": 3, "at": "q = (0, 0, 1/5)", "equivalent_wavevectors": 2, "frequency_cm-1": 46, "speed_km_per_s": 5.7, "lifetime_ps": 30, "percent_of_heat": 5.3}, {"branch": 3, "at": "q = (0, 1/15, 0)", "equivalent_wavevectors": 2, "frequency_cm-1": 36, "speed_km_per_s": 5.5, "lifetime_ps": 33, "percent_of_heat": 3.9}, {"branch": 2, "at": "q = (0, 1/15, 1/5)", "equivalent_wavevectors": 4, "frequency_cm-1": 33, "speed_km_per_s": 3.3, "lifetime_ps": 29, "percent_of_heat": 2.7}, {"branch": 3, "at": "q = (0, 1/15, 1/5)", "equivalent_wavevectors": 4, "frequency_cm-1": 52, "speed_km_per_s": 5.0, "lifetime_ps": 11, "percent_of_heat": 2.4}, {"branch": 2, "at": "q = (1/3, 1/15, −1/5)", "equivalent_wavevectors": 4, "frequency_cm-1": 40, "speed_km_per_s": 3.2, "lifetime_ps": 28, "percent_of_heat": 2.3}, {"branch": 2, "at": "q = (0, 0, 1/5)", "equivalent_wavevectors": 2, "frequency_cm-1": 23, "speed_km_per_s": 3.0, "lifetime_ps": 46, "percent_of_heat": 2.2}, {"branch": 2, "at": "q = (0, 1/15, 0)", "equivalent_wavevectors": 2, "frequency_cm-1": 21, "speed_km_per_s": 3.2, "lifetime_ps": 52, "percent_of_heat": 2.1}], "heat_capacity_weighted_anharmonic_linewidth_percent_of_frequency": 4.0, "cubic_forces_at_classical_thermal_displacements_percent_of_harmonic": 15, "four_phonon_percent_of_heat_carrying_phonons_scattering": 14, "tunnelling_percent_of_conductivity": 13}, "ground_state": {"method": "r²SCAN", "program": "our DFT code", "energy_above_hull_meV_per_atom": 27, "magnetic_order_without_4f_moments": "none"}, "notes_on_the_results": {"notes": ["The conductivity would be 18% higher without four-phonon scattering, and 1% higher in the relaxation-time approximation.", "Our own correction for the longest sound waves, which phono3py's mesh samples poorly, gives 15% of the conductivity.", "Tunnelling isn't calculated again for the mean values without four-phonon scattering, with one isotope of each element and in grains, but is held at 0.48 W/(m K).", "By the fitted force constants, the lowest optical mode at Γ is 69 cm⁻¹, moving the atoms mostly along b, with 94% of its kinetic energy on Dy (93% on Dy3); and the lowest mode of the waves that double the cell, at q = (0, 0, 1/2), is 39 cm⁻¹, moving the atoms mostly along b, with 91% of its kinetic energy on Dy (48% on Dy1 and 42% on Dy3). Under 40 cm⁻¹ the fit can be off by tens of cm⁻¹, and can hide a weak instability.", "At 300 K its phonons are strongly damped. Heat then also shifts their frequencies, which is left out, and can change the value by a third or more.", "A separate calculation of its harmonic spectrum, by frozen waves, found no imaginary mode at its own wavevectors.", "The remaining notes are on the crystal's structure and ground state.", "The crystal lies 27 meV per atom above another structure of this formula, one from the Materials Project in space group Ia-3."]}, "run_times": {"this_property": ["Drawing of randomly displaced supercells: 3 s on 4 vCPUs (AMD EPYC).", "Our DFT code, r²SCAN single point, 63 runs: from 9 s (60 atoms, 4 k-points) to 59 s (75 atoms, 2×2×2 k-mesh) on 4 vCPUs, summing to 24 min.", "Our DFT code, r²SCAN single point, 33 runs: from 6 s (75 atoms, 4 k-points) to 24 s (60 atoms, 2×2×2 k-mesh) on 16 vCPUs, summing to 6.2 min.", "Our DFT code, r²SCAN DFPT permittivity and Born charges with their ground state (15 atoms, 60 k-points, 80-point k-mesh for the field's response in a reduced basis, 192-point k-mesh for the sum of the electric susceptibility): 1.7 min on 16 vCPUs (AMD EPYC).", "phono3py and FourPhonon, phonon Boltzmann transport with three-phonon scattering and randomly sampled four-phonon processes, after a fit of force constants to given forces (15 atoms, 450 three-phonon q-points): 4.0 min on 16 vCPUs (Intel Xeon).", "Together these used 4.7 vCPU-hours."]}}